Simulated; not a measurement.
{"formula": "AgSn2SbTe4", "space_group": "P2/m", "property": "Mössbauer parameters", "of": {"nucleus": "121Sb"}, "method": {"name": "r²SCAN+rVV10", "program": "dft", "known_error": "In our tests its isomer shifts missed 16 measured ones by 0.5 mm/s on average, and its quadrupole couplings missed 83 measured ones of various elements, three of them Sb's, by 10% in the median."}, "notes": ["The parameters are for atoms at rest. Velocities are for the γ ray of 37.13 keV. The coupling is eQVzz, for the ground level's tabulated quadrupole moment Q of −543 mb (Stone, IAEA, INDC(NDS)-0833, 2021).", "The isomer shift is against InSb, from the density at the nucleus by a straight line that is fitted to the measured shifts of 16 sites. In our tests that line put InSb itself at +0.47 mm/s, and not at zero. How well it ranks similar crystals hasn't been tested.", "Spin–orbit coupling is left out, which can move the gradients at and beside Sn, Sb and Te. In our tests it moved some heavy elements' by next to nothing, and Bi's in Bi₂Se₃ by over half.", "The remaining notes are on the crystal's structure and ground state.", "r²SCAN+rVV10 puts Cu's and Ag's filled d levels too high, so such a compound's gap is typically 0.6 to 1.1 eV too narrow, and can close."], "caution": "Some of these results are doubtful; see the notes after them.", "structure": {"cell": {"a": 7.521, "b": 4.426, "c": 7.526, "beta": 109.57}, "sites": [["Ag", "1a", 0, 0, 0], ["Sn", "1e", 0.5, 0.5, 0], ["Sn", "1g", 0.5, 0, 0.5], ["Sb", "1f", 0, 0.5, 0.5], ["Te", "2m", 0.2415, 0, 0.7556], ["Te", "2n", 0.2386, 0.5, 0.2412]], "relaxed_in": "r²SCAN+rVV10", "starting_structure": "a calculated one from the Alexandria database"}, "values": {"sites": {"Sb": {"isomer_shift_mm_per_s": -5.52, "quadrupole_coupling_mm_per_s": 0.65, "Vzz_1e21_V_per_m2": -1.48, "asymmetry": 0.2, "Vzz_axis": "at 67° to its shortest bond (to Te)"}}}, "ground_state": {"method": "r²SCAN+rVV10", "program": "dft", "energy_above_hull_meV_per_atom": 31, "magnetic_order": "none"}, "notes_on_the_results": {"notes": ["At Sb, a coarser mesh of k-points changes the quadrupole coupling by 0.06 mm/s.", "By Löwdin's projections, Sb's valence shell holds 1.91 s and 2.82 p electrons, of which the p orbital along the axis of Vzz holds 0.95 electrons, and the two across it 0.93 each on average. These counts move charge from anions to cations, so they compare only between sites with like neighbours, and to about 0.03 electron. In our tests an imbalance of under 0.2 electron followed the gradient poorly. In a few test crystals an s electron was worth about −19 mm/s of shift, and a p electron +1."]}, "run_times": {"this_property": ["r²SCAN+rVV10 single point with electric field gradients, 2 runs (8 atoms): 24 s (864 k-points) and 46 s (1,760 k-points) on 16 vCPUs (AMD EPYC).", "r²SCAN+rVV10 single point (8 atoms, 384 k-points): 18 s on 16 vCPUs (AMD EPYC).", "Together these used 23 vCPU-minutes."]}}